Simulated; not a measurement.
{"formula": "SrSn(PO4)2", "space_group": "C2/c", "property": "Seebeck coefficient against doping and temperature", "of": {"carriers": "electrons"}, "method": {"name": "Boltzmann equation at a constant relaxation time, on HSE06's bands with spin–orbit coupling, as our own script fitted them to its levels and r²SCAN's", "program": "The DFT code and BoltzTraP2 26.3.1"}, "notes": ["BoltzTraP2 interpolated the bands from 168 k-points that symmetry leaves distinct, and misses further points near the edges by about 2 meV.", "Each mass is that of one parabolic band with as many electrons and the same conductivity or Seebeck coefficient.", "The values without an axis are for grains of all orientations side by side. In so low a symmetry the axes are the conductivity's principal ones, which are found anew at each doping and temperature.", "While one sign of carrier conducts, the coefficient depends on how the relaxation time changes with energy, and not on its length. The second set of values has scattering in proportion to the density of states, which in doped crystals missed measurements by more, nearly always falling short, and sometimes had the wrong sign.", "The highest power factor is sought among the dopings of 10¹⁷ to 10²¹ per cm³ that give the coefficient the carriers' own sign, and leave the Fermi level within 0.5 eV of the gap.", "Doping only moves the Fermi level in the static crystal's bands, which is crude at 10²¹ per cm³. Phonon drag and polarons are left out, and whether the crystal can be so doped or so heated isn't calculated.", "The remaining notes are on the crystal's structure and ground state.", "The gap in r²SCAN is typically 20 to 30% too narrow, by our tests."], "caution": "Some of these results are doubtful; see the notes after them.", "values": {"net_doping_per_cm3": [1e+18, 1e+19, 1e+20, 1e+21], "seebeck_coefficient_microvolt_per_K": {"300 K": [-437, -244, -87, -21], "600 K": [-529, -332, -152, -44], "900 K": [-585, -388, -201, -70]}, "seebeck_coefficient_with_scattering_by_density_of_states_microvolt_per_K": {"300 K": [-384, -195, -52, 12], "600 K": [-472, -277, -101, 12], "900 K": [-523, -325, -138, 1]}, "seebeck_coefficient_by_axis_microvolt_per_K": {"best conducting": {"300 K": [-439, -246, -90, -34], "600 K": [-536, -339, -161, -67], "900 K": [-600, -403, -218, -99]}, "second": {"300 K": [-435, -242, -85, -14], "600 K": [-525, -328, -148, -22], "900 K": [-576, -379, -190, -33]}, "third": {"300 K": [-434, -241, -83, 14], "600 K": [-521, -324, -142, 10], "900 K": [-567, -369, -177, -2]}}, "conductivity_over_relaxation_time_1e18_per_ohm_m_s": {"300 K": [0.043, 0.43, 4.0, 25], "600 K": [0.04, 0.4, 3.7, 23], "900 K": [0.036, 0.36, 3.4, 22]}, "conductivity_over_relaxation_time_by_axis_1e18_per_ohm_m_s": {"best conducting": {"300 K": [0.056, 0.56, 5.4, 43], "600 K": [0.054, 0.53, 5.2, 43], "900 K": [0.051, 0.51, 4.9, 41]}, "second": {"300 K": [0.038, 0.37, 3.4, 19], "600 K": [0.034, 0.34, 3.2, 17], "900 K": [0.03, 0.3, 2.8, 15]}, "third": {"300 K": [0.035, 0.35, 3.2, 12], "600 K": [0.032, 0.31, 2.9, 11], "900 K": [0.027, 0.27, 2.5, 9.8]}}, "fermi_level_above_the_conduction_band_bottom_eV": {"300 K": [-0.07, 0.0, 0.11, 0.42], "600 K": [-0.19, -0.07, 0.09, 0.41], "900 K": [-0.34, -0.16, 0.05, 0.38]}, "conductivity_mass_in_electron_masses": {"300 K": [0.66, 0.66, 0.71, 1.1], "600 K": [0.71, 0.71, 0.75, 1.2], "900 K": [0.78, 0.79, 0.83, 1.3]}, "seebeck_mass_in_electron_masses": {"300 K": [0.64, 0.64, 0.66, 0.71], "600 K": [0.66, 0.66, 0.67, 0.75], "900 K": [0.68, 0.68, 0.69, 0.8]}, "highest_power_factor_over_relaxation_time_1e10_W_per_m_K2_s": {"300 K": 3.3, "600 K": 8.7, "900 K": 15}, "doping_at_that_power_factor_per_cm3": {"300 K": 4e+19, "600 K": 1e+20, "900 K": 2e+20}, "seebeck_coefficient_at_that_power_factor_microvolt_per_K": {"300 K": -138, "600 K": -140, "900 K": -147}, "gap_of_these_bands_eV": 5.83}, "structure": {"cell": {"a": 16.746, "b": 5.24, "c": 8.133, "beta": 115.98}, "sites": [["Sr", "4e", 0, 0.6796, 0.25], ["Sn", "4c", 0.25, 0.25, 0], ["P", "8f", 0.1416, 0.2383, 0.258], ["O", "8f", 0.0513, 0.2801, 0.1012], ["O", "8f", 0.1416, 0.0197, 0.8544], ["O", "8f", 0.1584, 0.459, 0.3983], ["O", "8f", 0.2209, 0.2297, 0.2127]], "relaxed_in": "r²SCAN", "starting_structure": "a measured one from the Crystallography Open Database"}, "ground_state": {"method": "r²SCAN", "program": "dft", "energy_above_hull_meV_per_atom": 0, "magnetic_order": "none"}, "notes_on_the_results": {"notes": ["The bands are r²SCAN's, corrected by a fit to HSE06's own levels at 37 k-points. Near the edges the fit misses a point that is left out of it by about 5 meV, on average.", "The bands have a gap of 5.83 eV, against a gap of 4.68 eV in r²SCAN with spin–orbit coupling.", "Within 0.3 eV of their bottom, the conduction bands have minima at Γ (one valley)."], "on_the_method": {"known_error": "In our only tests with gaps over 1 eV in r²SCAN, on three oxides and TiCoSb, whose gaps reach 2.2 eV, it fell short of all 14 measured coefficients, typically by a third."}}, "run_times": {"this_property": ["r²SCAN+SOC single point with band energies, 5 runs (24 atoms, 36 k-points): from 21 s (bands at 7 k-points) to 61 s (bands at 63 k-points) on 16 vCPUs (AMD EPYC), summing to 3.8 min.", "Gaussian-process model of a hybrid's correction to the bands, 3 runs: 1 to 2 s each on 4 vCPUs (Intel Xeon), summing to 4 s.", "HSE06+SOC single point with band energies, 3 runs (24 atoms, 16 k-points, light settings): from 2.0 min (bands at 12 k-points) to 2.3 min (bands at 9 k-points) on 32 vCPUs (AMD EPYC), summing to 6.5 min.", "BoltzTraP2, band interpolation and Boltzmann transport (24 atoms, 14 bands, 168 irreducible k-points): 5 s on 4 vCPUs (Intel Xeon).", "BoltzTraP2, band interpolation and search for valleys (24 atoms, 14 bands, 168 irreducible k-points): 3 s on 4 vCPUs (Intel Xeon).", "Together these used 4.5 vCPU-hours."]}}